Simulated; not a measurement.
{"formula": "Cu2ZrAl", "space_group": "Fm-3m", "property": "relaxed structure and formation energy", "method": {"name": "r²SCAN", "program": "dft", "known_error": "On alloys and other crystals with few anions or none in our tests, it missed measured formation enthalpies by 0.05 eV per atom and volumes by 1.5% on average."}, "notes": ["A learned potential took the relaxation's first steps, and DFT finished it. No distortion of lower symmetry was looked for, except any that an order of spins or orbitals brings, so the crystal may be unstable against one.", "The hull is built from a list of measured and predicted phases of these elements, in the same method. Most of those were relaxed by a learned potential and then loosely by DFT, which in a few left the potential's cell as it was.", "In our tests the cohesive energies of 22 transition metals missed by 0.4 eV per atom on average, and a compound carries its elements' errors in proportion.", "The states at the Fermi level are averaged over about 0.1 eV.", "The formation energy is relative to fcc Cu, ω-Zr (lower in r²SCAN than its usual form) and fcc Al."], "values": {"formation_energy_eV_per_atom": -0.391, "energy_above_hull_meV_per_atom": 7, "cohesive_energy_eV_per_atom": 4.66, "band_gap_eV": 0.0, "states_at_fermi_level_per_eV_per_atom": 0.3, "unenhanced_sommerfeld_coefficient_mJ_per_K2_per_mol_of_atoms": 0.7, "density_g_per_cm3": 6.82, "volume_Å3_per_atom": 14.92, "magnetic_order": "none", "dimensions_of_bonding": 3, "is_polar": false, "nearest_neighbours_Å": {"Cu–Al": 2.69, "Cu–Zr": 2.69}, "neighbours": {"Cu": "4 Al at 2.69 Å, 4 Zr at 2.69 Å and 6 Cu at 3.10 Å", "Zr": "8 Cu at 2.69 Å and 6 Al at 3.10 Å", "Al": "8 Cu at 2.69 Å and 6 Zr at 3.10 Å"}, "lowest_mixture_of_other_formulas": [{"formula": "Zr6Cu16Al7", "space_group": "Fm-3m", "share_of_atoms": 0.695, "formation_energy_eV_per_atom": -0.39, "structure_is_from": "the Materials Project"}, {"formula": "ZrCuAl", "space_group": "P-62m", "share_of_atoms": 0.247, "formation_energy_eV_per_atom": -0.475, "structure_is_from": "Alexandria"}, {"formula": "Zr7Cu10", "space_group": "Cmce", "share_of_atoms": 0.058, "formation_energy_eV_per_atom": -0.183, "structure_is_from": "the Materials Project"}], "energy_above_that_mixture_meV_per_atom": 7}, "structure": {"cell": {"a": 6.203}, "sites": [["Cu", "8c", 0.25, 0.25, 0.25], ["Zr", "4a", 0, 0, 0], ["Al", "4b", 0.5, 0.5, 0.5]], "relaxed_in": "r²SCAN", "before_relaxation": {"source": "a calculated one from the Materials Project", "space_group": "Fm-3m", "cell": {"a": 6.201}, "sites": [["Cu", "8c", 0.25, 0.25, 0.25], ["Zr", "4a", 0, 0, 0], ["Al", "4b", 0.5, 0.5, 0.5]]}}, "notes_on_the_results": {"notes": ["Another structure of this formula, one from Alexandria in space group P6_3/mmc, lies 4 meV per atom below the crystal, which counts as a tie, and its volume is about 2% larger.", "The relaxed crystal is itself among the listed phases, one from the Materials Project, and the Materials Project or the COD lists a sample in its space group.", "No lower state came from starting with parallel spins."]}, "run_times": {"relaxation_and_ground_state": ["r²SCAN single point, 4 runs (4 atoms): from 1 s (8×8×8 k-mesh, light settings) to 4 s (8×8×8 k-mesh, spin-polarised, light settings) on 4 vCPUs, summing to 10 s.", "r²SCAN relaxation, 2 runs (4 atoms): 15 s (9×9×9 k-mesh, 4 steps) and 47 s (15×15×15 k-mesh, 3 steps) on 4 vCPUs.", "r²SCAN single point with band energies (4 atoms, 9×9×9 k-mesh, bands at 132 k-points): 5 s on 4 vCPUs (Intel Xeon Platinum 8488C).", "Together these used 5.1 vCPU-minutes."]}}